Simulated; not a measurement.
{"fragment": "Si2", "formula": "Si2", "face": "PtSi(011)", "about": "Part of a survey of atoms and small clusters of C, B, Si and P, some with N or O, which a precursor or co-reactant might leave in the thermal atomic layer deposition of PtSi on itself. The slab was cut from the crystal at rev-vdW-DF2's lattice (a = 5.657, b = 3.626, c = 5.967 Å), and is 8.2 Å thick, with its lowest 50% of atoms held and Si outermost. In rev-vdW-DF2 it had the lowest surface energy of 37 endings of 9 low-index faces that aren't polar, each in its smallest cell, at chemical potentials midway between those of the film's equilibria with its two neighbouring solids. In rev-vdW-DF2's tests of this slab with Cl, CO and an adatom, a finer k-mesh than the energies' moved an energy of adsorption by up to 0.02 eV (1.4%), and more held layers by 0.11 eV (9.7%), where the percentages are of those energies' mean size.", "method": "Plane-wave PAW DFT. rev-vdW-DF2 made the structures and vibrations, from starts that learned potentials proposed, and r²SCAN+rVV10, optB88-vdW and RPBE are single points on those structures. optB88-vdW is close kin to rev-vdW-DF2, so their agreement shows little, and RPBE has no dispersion, so it binds large fragments too weakly. A star marks what is adsorbed. Each fragment is alone in its cell on a clean face, where a film that grows is crowded and rough. Energies are electronic, with no zero-point energy unless they say so. The slab is Pt48Si48, with its lowest 48 atoms held, in a cell of 1.58 nm² by 22.5 Å, with a dipole correction. Its k-mesh is 2×2 shifted for structures and 2×2 shifted for energies, which are extrapolated from a Gaussian smearing of 0.2 eV. Each energy had a search for lower electronic states. rev-vdW-DF2's also tested for a magnet, and the other methods have spin only where it found one. Free molecules and solids were relaxed in rev-vdW-DF2 too, in cells and meshes of their own, and each method has one cutoff for them and the slab. Atoms count as bonded within 1.22 times the sum of their covalent radii plus 0.1 Å, and hollows of different stacking aren't told apart. Wavenumbers are with the slab held still, so by the reduced mass the stretch of a bond to one of its atoms is too low, by up to about half where that atom is much the lighter.", "search": "The learned potential PET-MAD relaxed 40 starts, which were made by docking it at random sites. It then tried 16 changes to the lowest. Another learned potential relaxed 48 more starts. DFT relaxed 5 of the proposed structures.", "known_errors": ["Against 9 binding energies of H, O and small molecules on Ru, Rh and Ir, derived from measurements, the mean absolute error was 0.33 eV (29% of the mean size) in rev-vdW-DF2, 0.49 (43%) in r²SCAN+rVV10, 0.33 (29%) in optB88-vdW and 0.29 (25%) in RPBE. In rev-vdW-DF2, all of them were too strong. RPBE's error is mostly that of NH₃ and two alkanes, which it binds too weakly or not at all. In rev-vdW-DF2, 7 differences between them of over 0.2 eV (0.61 on average) were 25% off, and 100% had the right sign. So rev-vdW-DF2 missed our pass mark (0.2 eV and 25%, with differences under 50% off and 85% right in sign). Trends between faces are barely tested. No measured case had a halogen, a precursor or a large ligand, or was on Mo or a compound.", "No measured case had B, Si, P, a bare cluster or a C–C scission, and the error in an energy of formation grows with each atom.", "A random 75 early fragments were searched again, about three times as hard and from another seed. In rev-vdW-DF2 that found a state over 0.1 eV lower (3% of a mean formation energy) in 6 of them, by at most 0.8 eV. The larger ones among them had had about 50 to 65 starts on PET-MAD, where later ones have 112."], "formation_energy_eV": {"reaction": "2 SiH4(g) → Si2* + 4 H2(g)", "rev-vdW-DF2": -0.22, "r²SCAN+rVV10": -0.03, "optB88-vdW": 0.01, "RPBE": 0.36, "range": "0.58 eV, 374% of their mean size (0.23 eV without RPBE)", "signs": "differ, but only by RPBE's"}, "formation_energy_per_atom_eV": {"rev-vdW-DF2": -0.11, "r²SCAN+rVV10": -0.01, "optB88-vdW": 0.01, "RPBE": 0.18}, "in_rev-vdW-DF2": {"bonded": "Si to 2 Pt and 1 Si (×2)", "bonds_to_the_slab_Å": {"Si1–Si(s)": [2.34], "Si1–Pt(s)": [2.51, 2.73], "Si2–Si(s)": [2.47], "Si2–Pt(s)": [2.5, 2.56]}, "own_bonds_Å": {"Si1–Si2": 2.41}, "bader_charge_e": 0.69, "bader_charges_e": {"Si1": 0.3, "Si2": 0.39}, "work_function_eV": {"clean": 5.07, "with_it": 4.94}, "d_band_centre_of_the_bonded_atoms_when_clean_eV": -3.44, "largest_move_of_a_slab_atom_Å": 0.24, "wavenumbers_cm-1": "134 194 239 253 278 360", "poses_and_their_eV_above_it_on_the_structures_mesh": [["Si to 2 Pt and 1 Si (×2)", 0.0], ["Si to 2 Pt and 2 Si; Si to 1 Pt and 2 Si", 0.18], ["Si to 2 Pt and 1 Si; Si to 1 Pt and 2 Si", 0.33], ["Si to 1 Pt and 2 Si; Si to 2 Pt and 1 Si", 0.33], ["Si to 2 Pt and 2 Si; Si to 1 Pt and 2 Si", 0.36]], "structure_Å": "Si1 0.00 0.00 1.12; Si2 -1.90 -1.47 0.93; Pt(s) -0.60 -1.20 -1.26; Pt(s) 0.85 1.25 -0.88; Si(s) 1.78 -1.11 0.09; Pt(s) -3.41 -0.35 -0.73; Si(s) -0.88 -3.50 -0.02"}, "run_times": ["a search for a fragment's poses with the learned potential PET-MAD (98 atoms): 204 s on 16 vCPUs (AMD EPYC).", "relaxations with a learned potential, and not DFT (98 atoms): 2 s on one shared H100.", "rev-vdW-DF2 relaxation of a slab, 6 runs (96 to 98 atoms): 43 to 269 s each on 16 vCPUs (AMD EPYC, Intel Xeon).", "rev-vdW-DF2 single point on a slab, with a search for lower electronic states, 3 runs (96 to 98 atoms): 43 to 395 s each on 16 vCPUs (AMD EPYC).", "r²SCAN+rVV10 single point on a slab, with a search for lower electronic states, 2 runs (96 to 98 atoms): 195 to 204 s each on 16 vCPUs (AMD EPYC, Intel Xeon).", "optB88-vdW single point on a slab, with a search for lower electronic states, 2 runs (96 to 98 atoms): 31 to 54 s each on 16 vCPUs (AMD EPYC).", "RPBE single point on a slab, with a search for lower electronic states, 2 runs (96 to 98 atoms): 32 to 36 s each on 16 vCPUs (AMD EPYC).", "rev-vdW-DF2 force constants of an adsorbate by finite differences in the DFT code (98 atoms): 687 s on 16 vCPUs (Intel Xeon)."]}